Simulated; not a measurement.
{"formula": "K2TcI4Cl2", "space_group": "C2/m", "property": "band gap", "method": {"name": "HSE06, without phonons or spin–orbit coupling", "program": "dft", "known_error": "In our one test on a magnet of a 4d or 5d metal HSE06's gap was about 2 eV wider than the measured one, and in 44 magnetic insulators of 3d metals it missed by 0.7 eV on average."}, "notes": ["Whether the gap is direct is judged in the zone of the magnetic cell, which is twice as large as the crystal's primitive cell and folds its bands.", "Spin–orbit coupling, which is left out, may change this gap.", "The remaining notes are on the crystal's structure and ground state.", "r²SCAN+rVV10 can choose the wrong magnetic order, or give one to a crystal that really has none."], "values": {"band_gap_eV": 1.89, "gap_type": "indirect", "least_direct_gap_eV": 1.95, "band_gap_with_spin_orbit_eV": null}, "structure": {"cell": {"a": 12.651, "b": 7.867, "c": 7.901, "beta": 128.89}, "sites": [["K", "4i", 0.2492, 0, 0.7941], ["Tc", "2a", 0, 0, 0], ["I", "8j", 0.033, 0.2457, 0.2762], ["Cl", "4i", 0.2358, 0, 0.1854]], "relaxed_in": "r²SCAN+rVV10", "starting_structure": "a calculated one from the Alexandria database"}, "ground_state": {"method": "r²SCAN+rVV10", "program": "dft", "energy_above_hull_meV_per_atom": 15, "band_gap_eV": 1.19, "band_gap_with_spin_orbit_eV": 1.13, "magnetic_order": "antiferromagnetic"}, "notes_on_the_results": {"notes": ["HSE06 with spin–orbit coupling isn't set up here for magnets. The change that the coupling makes in r²SCAN+rVV10 would leave a gap of 1.83 eV, but what it does to this partly filled shell there needn't hold in HSE06."]}, "run_times": {"this_property": ["HSE06 single point with band energies (18 atoms, 12 k-points, bands at 7 k-points, spin-polarised): 45 s on 32 vCPUs (Intel Xeon)."]}}